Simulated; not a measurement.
{"formula": "Sr2ZnGe2", "space_group": "C2/m", "property": "electric field gradients and quadrupole couplings", "method": {"name": "r²SCAN", "program": "dft", "known_error": "In our tests on 74 crystals, 83 quadrupole couplings of various elements lay typically 10% from the measured ones, and within 25% four times in five, though small ones can be far off."}, "notes": ["The gradients are for atoms at rest. Vzz is the tensor's principal value of largest size. A coupling is the size of eQVzz/h, for the isotope's tabulated quadrupole moment Q (Stone, IAEA, INDC(NDS)-0833, 2021). A site's number counts its element's sites in the structure's order."], "caution": "Some of these results are doubtful; see the notes after them.", "structure": {"cell": {"a": 11.022, "b": 4.725, "c": 11.101, "beta": 119.38}, "sites": [["Sr", "4i", 0.013, 0, 0.3312], ["Sr", "4i", 0.1867, 0, 0.106], ["Zn", "4i", 0.2805, 0, 0.6467], ["Ge", "4i", 0.3616, 0, 0.448], ["Ge", "4i", 0.4889, 0, 0.1148]], "relaxed_in": "r²SCAN", "starting_structure": "a calculated one from the Alexandria database"}, "values": {"sites": {"Sr1": {"Vzz_1e21_V_per_m2": 5.25, "asymmetry": 0.18, "isotope": "87Sr", "quadrupole_coupling_size_MHz": 38.7, "highest_NQR_line_MHz": 6.44}, "Sr2": {"Vzz_1e21_V_per_m2": -1.55, "asymmetry": 0.67, "isotope": "87Sr", "quadrupole_coupling_size_MHz": 11.4, "highest_NQR_line_MHz": 1.83}, "Zn": {"Vzz_1e21_V_per_m2": -2.17, "asymmetry": 0.23, "Vzz_axis": "towards a neighbouring Ge", "isotope": "67Zn", "quadrupole_coupling_size_MHz": 6.39, "highest_NQR_line_MHz": 1.9}, "Ge1": {"Vzz_1e21_V_per_m2": 8.91, "asymmetry": 0.62, "isotope": "73Ge", "quadrupole_coupling_size_MHz": 42.2, "highest_NQR_line_MHz": 6.81}, "Ge2": {"Vzz_1e21_V_per_m2": 12.0, "asymmetry": 0.98, "isotope": "73Ge", "quadrupole_coupling_size_MHz": 56.8, "highest_NQR_line_MHz": 8.67}}}, "ground_state": {"method": "r²SCAN", "program": "dft", "energy_above_hull_meV_per_atom": 68, "magnetic_order": "none"}, "notes_on_the_results": {"notes": ["At Sr1, Sr2, Ge1 and Ge2, a coarser mesh of k-points may change the gradient by up to a quarter, or by 0.04 × 10²¹ V/m² where it is small.", "Where the asymmetry is near 1, Vzz's sign and axis say little."]}, "run_times": {"this_property": ["r²SCAN single point with electric field gradients, 2 runs (10 atoms): 23 s (882 k-points) and 36 s (1,620 k-points) on 16 vCPUs (AMD EPYC)."]}}